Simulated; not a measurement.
{"series": "A free film of monoclinic (P2₁/c) Hf0.5Zr0.5O2 with (-111) faces, 6 layers of cations thick, at its crystal's own lattice, bare, doped with 1 × (a dopant's neutral group) in the cell", "what_changes": "the dopant", "about": "These values are gathered from the members' own records, and the series may have further members that aren't given here. A pair of members is compared in the methods that have both. The methods disagree on it if two put it in opposite orders, each by more than any stated margin, and it's otherwise too close to tell if one is within that margin. Signs are counted likewise. A percentage is null where the mean size is within the margin. Agreement between methods doesn't show that they're right.", "quantities": [{"quantity": "the segregation energy from the middle to the top layer, in eV for each atom of the first-named dopant", "methods_and_checks": ["Single points, in VASP unless another code is named, on r²SCAN+rVV10 structures that the learned potential PET-MAD searched, at 0 K with static nuclei. One-shot HSE06 is HSE06's energy and levels on r²SCAN+rVV10's orbitals, without self-consistency. Each member is in the lowest form that was found to keep its phase and its dopants' depth, and their sites in those needn't be alike. r²SCAN+rVV10's segregation energies, against 4 estimated from annealed surfaces (Y in ZrO2 and Al2O3, Ca in MgO and Mg in Al2O3): 143% off on average (our mark is 50%), and 3 are too large in size; 4 of 4 have the right sign. This missed our marks. Their trends across dopants, and the solution energies, are unchecked. A search with twice the effort, from another seed, found a lower form, by over 0.05 eV a cell, in 3 of 35 of the dopants' depths that keep their phase. The largest gain was 1.05 eV a cell, or 70% of their mean solution energy."], "members": [{"member": "1 N for O and 1 F for O", "r²SCAN+rVV10": -0.713, "r²SCAN": -0.692, "PBEsol": -0.694, "LDA": -0.652, "one-shot HSE06": -0.699}, {"member": "2 N for O and 1 O vacancy", "note": "Its record lists doubts. With the dopants in the second layer, the O vacancy has ended at or partly at the top face, so the values there include its own segregation.", "r²SCAN+rVV10": -0.519, "r²SCAN": -0.489, "PBEsol": -0.473, "LDA": -0.507, "one-shot HSE06": -0.465}, {"member": "1 Ba for Hf and 1 O vacancy", "r²SCAN+rVV10": -3.058, "r²SCAN": -3.063, "PBEsol": -2.864, "LDA": -2.917, "one-shot HSE06": -3.121}, {"member": "1 Be for Hf and 1 O vacancy", "note": "Its record lists doubts. With the dopants in the second layer, the O vacancy has ended at or partly at the top face, so the values there include its own segregation.", "r²SCAN+rVV10": -2.192, "r²SCAN": -2.03, "PBEsol": -1.916, "LDA": -2.067, "one-shot HSE06": -1.974}, {"member": "1 Ca for Hf and 1 O vacancy", "note": "Its record lists doubts. With the dopants in the second layer, the O vacancy has ended at or partly at the top face, so the values there include its own segregation.", "r²SCAN+rVV10": -2.195, "r²SCAN": -2.089, "PBEsol": -2.022, "LDA": -2.144, "one-shot HSE06": -2.056}, {"member": "1 Mg for Hf and 1 O vacancy", "note": "Its record lists doubts. With the dopants in the second layer, the O vacancy has ended at or partly at the top face, so the values there include its own segregation.", "r²SCAN+rVV10": -1.786, "r²SCAN": -1.665, "PBEsol": -1.625, "LDA": -1.781, "one-shot HSE06": -1.622}, {"member": "1 Sr for Hf and 1 O vacancy", "note": "Its record lists doubts. With the dopants in the second layer, the O vacancy has ended at or partly at the top face, so the values there include its own segregation.", "r²SCAN+rVV10": -2.581, "r²SCAN": -2.503, "PBEsol": -2.426, "LDA": -2.542, "one-shot HSE06": -2.491}, {"member": "1 Zn for Hf and 1 O vacancy", "r²SCAN+rVV10": -1.922, "r²SCAN": -1.782, "PBEsol": -1.736, "LDA": -1.929, "one-shot HSE06": -1.74}, {"member": "1 La for Hf and 1 F for O", "r²SCAN+rVV10": -2.514, "r²SCAN": -2.5, "PBEsol": -2.338, "LDA": -2.37, "one-shot HSE06": -2.561}, {"member": "1 La for Hf and 1 interstitial H", "r²SCAN+rVV10": -2.646, "r²SCAN": -2.659, "PBEsol": -2.445, "LDA": -2.489, "one-shot HSE06": -2.749}, {"member": "1 Y for Hf and 1 interstitial H", "r²SCAN+rVV10": -1.722, "r²SCAN": -1.708, "PBEsol": -1.552, "LDA": -1.547, "one-shot HSE06": -1.754}, {"member": "2 Dy for Hf and 1 O vacancy", "note": "Its record lists doubts. With the dopants in the second layer, the O vacancy has ended at or partly at the top face, so the values there include its own segregation.", "r²SCAN+rVV10": -1.091, "r²SCAN": -1.034, "PBEsol": -0.984, "LDA": -1.052, "one-shot HSE06": -1.002}, {"member": "2 Ga for Hf and 1 O vacancy", "note": "Its record lists doubts. With the dopants in the second layer, the O vacancy has ended at or partly at the top face, so the values there include its own segregation.", "r²SCAN+rVV10": -0.831, "r²SCAN": -0.784, "PBEsol": -0.757, "LDA": -0.803, "one-shot HSE06": -0.778}, {"member": "2 Gd for Hf and 1 O vacancy", "note": "Its record lists doubts. With the dopants in the second layer, the O vacancy has ended at or partly at the top face, so the values there include its own segregation.", "r²SCAN+rVV10": -1.16, "r²SCAN": -1.136, "PBEsol": -1.078, "LDA": -1.11, "one-shot HSE06": -1.122}, {"member": "2 In for Hf and 1 O vacancy", "note": "Its record lists doubts. With the dopants in the second layer, the O vacancy has ended at or partly at the top face, so the values there include its own segregation.", "r²SCAN+rVV10": -0.956, "r²SCAN": -0.889, "PBEsol": -0.89, "LDA": -0.971, "one-shot HSE06": -0.856}, {"member": "2 La for Hf and 1 O vacancy", "note": "Its record lists doubts. With the dopants in the second layer, the O vacancy has ended at or partly at the top face, so the values there include its own segregation.", "r²SCAN+rVV10": -1.502, "r²SCAN": -1.504, "PBEsol": -1.427, "LDA": -1.463, "one-shot HSE06": -1.537}, {"member": "2 Lu for Hf and 1 O vacancy", "note": "Its record lists doubts. With the dopants in the second layer, the O vacancy has ended at or partly at the top face, so the values there include its own segregation.", "r²SCAN+rVV10": -0.9, "r²SCAN": -0.83, "PBEsol": -0.791, "LDA": -0.863, "one-shot HSE06": -0.802}, {"member": "2 Nd for Hf and 1 O vacancy", "note": "Its record lists doubts. With the dopants in the second layer, the O vacancy has ended at or partly at the top face, so the values there include its own segregation.", "r²SCAN+rVV10": -1.334, "r²SCAN": -1.311, "PBEsol": -1.257, "LDA": -1.29, "one-shot HSE06": -1.3}, {"member": "2 Sc for Hf and 1 O vacancy", "note": "Its record lists doubts. With the dopants in the second layer, the O vacancy has ended at or partly at the top face, so the values there include its own segregation.", "r²SCAN+rVV10": -0.76, "r²SCAN": -0.673, "PBEsol": -0.638, "LDA": -0.726, "one-shot HSE06": -0.616}, {"member": "2 Sm for Hf and 1 O vacancy", "note": "Its record lists doubts. With the dopants in the second layer, the O vacancy has ended at or partly at the top face, so the values there include its own segregation.", "r²SCAN+rVV10": -1.265, "r²SCAN": -1.247, "PBEsol": -1.182, "LDA": -1.207, "one-shot HSE06": -1.226}, {"member": "2 Y for Hf and 1 O vacancy", "note": "Its record lists doubts. With the dopants in the second layer, the O vacancy has ended at or partly at the top face, so the values there include its own segregation.", "r²SCAN+rVV10": -1.122, "r²SCAN": -1.085, "PBEsol": -1.032, "LDA": -1.073, "one-shot HSE06": -1.061}, {"member": "1 Ce for Hf", "r²SCAN+rVV10": -1.08, "r²SCAN": -1.097, "PBEsol": -1.0, "LDA": -1.009, "one-shot HSE06": -1.069}, {"member": "1 Ge for Hf", "r²SCAN+rVV10": -0.724, "r²SCAN": -0.603, "PBEsol": -0.546, "LDA": -0.544, "one-shot HSE06": -0.481}, {"member": "1 Si for Hf", "r²SCAN+rVV10": -1.154, "r²SCAN": -1.113, "PBEsol": -1.077, "LDA": -1.105, "one-shot HSE06": -1.178}, {"member": "1 Ti for Hf", "r²SCAN+rVV10": -0.269, "r²SCAN": -0.262, "PBEsol": -0.245, "LDA": -0.234, "one-shot HSE06": -0.29}, {"member": "1 Ta for Hf and 1 N for O", "r²SCAN+rVV10": -0.433, "r²SCAN": -0.441, "PBEsol": -0.419, "LDA": -0.431, "one-shot HSE06": -0.447}], "agreement": {"margin": 0.03, "all methods": {"on_each_member's_sign": {"agree": 26, "disagree": 0}, "on_each_pair's_order": {"agree": 309, "disagree": 5, "too_close_to_tell": 11}}, "r²SCAN against r²SCAN+rVV10": {"on_each_member's_sign": {"agree": 26, "disagree": 0}, "on_each_pair's_order": {"agree": 315, "disagree": 1, "too_close_to_tell": 9}, "mean_difference": 0.0477, "mean_absolute_difference_as_percent_of_the_mean_size": 3.7, "mean_absolute_difference_in_changes_between_members_as_percent_of_their_mean_size": 6.6}, "PBEsol against r²SCAN+rVV10": {"on_each_member's_sign": {"agree": 26, "disagree": 0}, "on_each_pair's_order": {"agree": 319, "disagree": 1, "too_close_to_tell": 5}, "mean_difference": 0.116, "mean_absolute_difference_as_percent_of_the_mean_size": 8.3, "mean_absolute_difference_in_changes_between_members_as_percent_of_their_mean_size": 8.7}, "LDA against r²SCAN+rVV10": {"on_each_member's_sign": {"agree": 26, "disagree": 0}, "on_each_pair's_order": {"agree": 319, "disagree": 1, "too_close_to_tell": 5}, "mean_difference": 0.0617, "mean_absolute_difference_as_percent_of_the_mean_size": 4.5, "mean_absolute_difference_in_changes_between_members_as_percent_of_their_mean_size": 7.0}, "one-shot HSE06 against r²SCAN+rVV10": {"on_each_member's_sign": {"agree": 26, "disagree": 0}, "on_each_pair's_order": {"agree": 313, "disagree": 3, "too_close_to_tell": 9}, "mean_difference": 0.0551, "mean_absolute_difference_as_percent_of_the_mean_size": 5.8, "mean_absolute_difference_in_changes_between_members_as_percent_of_their_mean_size": 11.9}}}, {"quantity": "the segregation energy from the middle to the second layer, in eV for each atom of the first-named dopant", "methods_and_checks": ["Single points, in VASP unless another code is named, on r²SCAN+rVV10 structures that the learned potential PET-MAD searched, at 0 K with static nuclei. One-shot HSE06 is HSE06's energy and levels on r²SCAN+rVV10's orbitals, without self-consistency. Each member is in the lowest form that was found to keep its phase and its dopants' depth, and their sites in those needn't be alike. r²SCAN+rVV10's segregation energies, against 4 estimated from annealed surfaces (Y in ZrO2 and Al2O3, Ca in MgO and Mg in Al2O3): 143% off on average (our mark is 50%), and 3 are too large in size; 4 of 4 have the right sign. This missed our marks. Their trends across dopants, and the solution energies, are unchecked. A search with twice the effort, from another seed, found a lower form, by over 0.05 eV a cell, in 3 of 35 of the dopants' depths that keep their phase. The largest gain was 1.05 eV a cell, or 70% of their mean solution energy."], "members": [{"member": "1 N for O and 1 F for O", "r²SCAN+rVV10": -0.157, "r²SCAN": -0.15, "PBEsol": -0.131, "LDA": -0.144, "one-shot HSE06": -0.137}, {"member": "2 N for O and 1 O vacancy", "note": "Its record lists doubts. With the dopants in the second layer, the O vacancy has ended at or partly at the top face, so the values there include its own segregation.", "r²SCAN+rVV10": -0.492, "r²SCAN": -0.434, "PBEsol": -0.436, "LDA": -0.543, "one-shot HSE06": -0.423}, {"member": "1 Ba for Hf and 1 O vacancy", "r²SCAN+rVV10": -0.345, "r²SCAN": -0.258, "PBEsol": -0.302, "LDA": -0.387, "one-shot HSE06": -0.229}, {"member": "1 Be for Hf and 1 O vacancy", "note": "Its record lists doubts. With the dopants in the second layer, the O vacancy has ended at or partly at the top face, so the values there include its own segregation.", "r²SCAN+rVV10": -0.693, "r²SCAN": -0.538, "PBEsol": -0.575, "LDA": -0.76, "one-shot HSE06": -0.476}, {"member": "1 Ca for Hf and 1 O vacancy", "note": "Its record lists doubts. With the dopants in the second layer, the O vacancy has ended at or partly at the top face, so the values there include its own segregation.", "r²SCAN+rVV10": -1.001, "r²SCAN": -0.913, "PBEsol": -0.901, "LDA": -1.074, "one-shot HSE06": -0.897}, {"member": "1 Mg for Hf and 1 O vacancy", "note": "Its record lists doubts. With the dopants in the second layer, the O vacancy has ended at or partly at the top face, so the values there include its own segregation.", "r²SCAN+rVV10": -0.729, "r²SCAN": -0.636, "PBEsol": -0.661, "LDA": -0.814, "one-shot HSE06": -0.641}, {"member": "1 Sr for Hf and 1 O vacancy", "note": "Its record lists doubts. With the dopants in the second layer, the O vacancy has ended at or partly at the top face, so the values there include its own segregation.", "r²SCAN+rVV10": -0.794, "r²SCAN": -0.71, "PBEsol": -0.75, "LDA": -0.926, "one-shot HSE06": -0.688}, {"member": "1 Zn for Hf and 1 O vacancy", "r²SCAN+rVV10": -0.555, "r²SCAN": -0.424, "PBEsol": -0.392, "LDA": -0.507, "one-shot HSE06": -0.343}, {"member": "1 La for Hf and 1 F for O", "r²SCAN+rVV10": -0.044, "r²SCAN": -0.029, "PBEsol": -0.044, "LDA": -0.06, "one-shot HSE06": -0.016}, {"member": "1 La for Hf and 1 interstitial H", "r²SCAN+rVV10": 0.012, "r²SCAN": -0.003, "PBEsol": -0.016, "LDA": -0.003, "one-shot HSE06": -0.041}, {"member": "1 Y for Hf and 1 interstitial H", "r²SCAN+rVV10": 0.026, "r²SCAN": 0.038, "PBEsol": 0.02, "LDA": 0.003, "one-shot HSE06": 0.04}, {"member": "2 Dy for Hf and 1 O vacancy", "note": "Its record lists doubts. With the dopants in the second layer, the O vacancy has ended at or partly at the top face, so the values there include its own segregation.", "r²SCAN+rVV10": -0.551, "r²SCAN": -0.472, "PBEsol": -0.486, "LDA": -0.628, "one-shot HSE06": -0.456}, {"member": "2 Ga for Hf and 1 O vacancy", "note": "Its record lists doubts. With the dopants in the second layer, the O vacancy has ended at or partly at the top face, so the values there include its own segregation.", "r²SCAN+rVV10": -0.321, "r²SCAN": -0.254, "PBEsol": -0.261, "LDA": -0.367, "one-shot HSE06": -0.238}, {"member": "2 Gd for Hf and 1 O vacancy", "note": "Its record lists doubts. With the dopants in the second layer, the O vacancy has ended at or partly at the top face, so the values there include its own segregation.", "r²SCAN+rVV10": -0.548, "r²SCAN": -0.499, "PBEsol": -0.508, "LDA": -0.615, "one-shot HSE06": -0.5}, {"member": "2 In for Hf and 1 O vacancy", "note": "Its record lists doubts. With the dopants in the second layer, the O vacancy has ended at or partly at the top face, so the values there include its own segregation.", "r²SCAN+rVV10": -0.336, "r²SCAN": -0.272, "PBEsol": -0.264, "LDA": -0.354, "one-shot HSE06": -0.26}, {"member": "2 La for Hf and 1 O vacancy", "note": "Its record lists doubts. With the dopants in the second layer, the O vacancy has ended at or partly at the top face, so the values there include its own segregation.", "r²SCAN+rVV10": -0.357, "r²SCAN": -0.322, "PBEsol": -0.365, "LDA": -0.465, "one-shot HSE06": -0.365}, {"member": "2 Lu for Hf and 1 O vacancy", "note": "Its record lists doubts. With the dopants in the second layer, the O vacancy has ended at or partly at the top face, so the values there include its own segregation.", "r²SCAN+rVV10": -0.564, "r²SCAN": -0.495, "PBEsol": -0.498, "LDA": -0.615, "one-shot HSE06": -0.478}, {"member": "2 Nd for Hf and 1 O vacancy", "note": "Its record lists doubts. With the dopants in the second layer, the O vacancy has ended at or partly at the top face, so the values there include its own segregation.", "r²SCAN+rVV10": -0.462, "r²SCAN": -0.412, "PBEsol": -0.447, "LDA": -0.554, "one-shot HSE06": -0.436}, {"member": "2 Sc for Hf and 1 O vacancy", "note": "Its record lists doubts. With the dopants in the second layer, the O vacancy has ended at or partly at the top face, so the values there include its own segregation.", "r²SCAN+rVV10": -0.368, "r²SCAN": -0.292, "PBEsol": -0.291, "LDA": -0.402, "one-shot HSE06": -0.283}, {"member": "2 Sm for Hf and 1 O vacancy", "note": "Its record lists doubts. With the dopants in the second layer, the O vacancy has ended at or partly at the top face, so the values there include its own segregation.", "r²SCAN+rVV10": -0.53, "r²SCAN": -0.486, "PBEsol": -0.499, "LDA": -0.601, "one-shot HSE06": -0.492}, {"member": "2 Y for Hf and 1 O vacancy", "note": "Its record lists doubts. With the dopants in the second layer, the O vacancy has ended at or partly at the top face, so the values there include its own segregation.", "r²SCAN+rVV10": -0.533, "r²SCAN": -0.503, "PBEsol": -0.507, "LDA": -0.587, "one-shot HSE06": -0.512}, {"member": "1 Ce for Hf", "r²SCAN+rVV10": -0.029, "r²SCAN": -0.038, "PBEsol": -0.043, "LDA": -0.038, "one-shot HSE06": -0.042}, {"member": "1 Ge for Hf", "r²SCAN+rVV10": -0.042, "r²SCAN": -0.032, "PBEsol": -0.032, "LDA": -0.043, "one-shot HSE06": -0.031}, {"member": "1 Si for Hf", "r²SCAN+rVV10": -0.035, "r²SCAN": -0.019, "PBEsol": -0.014, "LDA": -0.022, "one-shot HSE06": 0.007}, {"member": "1 Ti for Hf", "r²SCAN+rVV10": 0.023, "r²SCAN": 0.021, "PBEsol": 0.022, "LDA": 0.026, "one-shot HSE06": 0.015}, {"member": "1 Ta for Hf and 1 N for O", "r²SCAN+rVV10": -0.188, "r²SCAN": -0.184, "PBEsol": -0.184, "LDA": -0.206, "one-shot HSE06": -0.199}], "agreement": {"margin": 0.03, "all methods": {"on_each_member's_sign": {"agree": 20, "disagree": 0, "too_close_to_tell": 6}, "on_each_pair's_order": {"agree": 275, "disagree": 7, "too_close_to_tell": 43}}, "r²SCAN against r²SCAN+rVV10": {"on_each_member's_sign": {"agree": 20, "disagree": 0, "too_close_to_tell": 6}, "on_each_pair's_order": {"agree": 287, "disagree": 0, "too_close_to_tell": 38}, "mean_difference": 0.0499, "mean_absolute_difference_as_percent_of_the_mean_size": 13.9, "mean_absolute_difference_in_changes_between_members_as_percent_of_their_mean_size": 15.1}, "PBEsol against r²SCAN+rVV10": {"on_each_member's_sign": {"agree": 21, "disagree": 0, "too_close_to_tell": 5}, "on_each_pair's_order": {"agree": 284, "disagree": 2, "too_close_to_tell": 39}, "mean_difference": 0.0403, "mean_absolute_difference_as_percent_of_the_mean_size": 11.9, "mean_absolute_difference_in_changes_between_members_as_percent_of_their_mean_size": 15.2}, "LDA against r²SCAN+rVV10": {"on_each_member's_sign": {"agree": 21, "disagree": 0, "too_close_to_tell": 5}, "on_each_pair's_order": {"agree": 289, "disagree": 2, "too_close_to_tell": 34}, "mean_difference": -0.0413, "mean_absolute_difference_as_percent_of_the_mean_size": 12.6, "mean_absolute_difference_in_changes_between_members_as_percent_of_their_mean_size": 14.7}, "one-shot HSE06 against r²SCAN+rVV10": {"on_each_member's_sign": {"agree": 20, "disagree": 0, "too_close_to_tell": 6}, "on_each_pair's_order": {"agree": 277, "disagree": 5, "too_close_to_tell": 43}, "mean_difference": 0.0574, "mean_absolute_difference_as_percent_of_the_mean_size": 17.2, "mean_absolute_difference_in_changes_between_members_as_percent_of_their_mean_size": 21.6}}}, {"quantity": "the segregation energy from the second to the top layer, in eV for each atom of the first-named dopant", "methods_and_checks": ["Single points, in VASP unless another code is named, on r²SCAN+rVV10 structures that the learned potential PET-MAD searched, at 0 K with static nuclei. One-shot HSE06 is HSE06's energy and levels on r²SCAN+rVV10's orbitals, without self-consistency. Each member is in the lowest form that was found to keep its phase and its dopants' depth, and their sites in those needn't be alike. r²SCAN+rVV10's segregation energies, against 4 estimated from annealed surfaces (Y in ZrO2 and Al2O3, Ca in MgO and Mg in Al2O3): 143% off on average (our mark is 50%), and 3 are too large in size; 4 of 4 have the right sign. This missed our marks. Their trends across dopants, and the solution energies, are unchecked. A search with twice the effort, from another seed, found a lower form, by over 0.05 eV a cell, in 3 of 35 of the dopants' depths that keep their phase. The largest gain was 1.05 eV a cell, or 70% of their mean solution energy."], "members": [{"member": "1 N for O and 1 F for O", "r²SCAN+rVV10": -0.556, "r²SCAN": -0.542, "PBEsol": -0.562, "LDA": -0.508, "one-shot HSE06": -0.563}, {"member": "2 N for O and 1 O vacancy", "note": "Its record lists doubts. With the dopants in the second layer, the O vacancy has ended at or partly at the top face, so the values there include its own segregation.", "r²SCAN+rVV10": -0.027, "r²SCAN": -0.054, "PBEsol": -0.036, "LDA": 0.036, "one-shot HSE06": -0.041}, {"member": "1 Ba for Hf and 1 O vacancy", "r²SCAN+rVV10": -2.713, "r²SCAN": -2.804, "PBEsol": -2.562, "LDA": -2.529, "one-shot HSE06": -2.891}, {"member": "1 Be for Hf and 1 O vacancy", "note": "Its record lists doubts. With the dopants in the second layer, the O vacancy has ended at or partly at the top face, so the values there include its own segregation.", "r²SCAN+rVV10": -1.499, "r²SCAN": -1.492, "PBEsol": -1.341, "LDA": -1.307, "one-shot HSE06": -1.498}, {"member": "1 Ca for Hf and 1 O vacancy", "note": "Its record lists doubts. With the dopants in the second layer, the O vacancy has ended at or partly at the top face, so the values there include its own segregation.", "r²SCAN+rVV10": -1.194, "r²SCAN": -1.176, "PBEsol": -1.121, "LDA": -1.07, "one-shot HSE06": -1.159}, {"member": "1 Mg for Hf and 1 O vacancy", "note": "Its record lists doubts. With the dopants in the second layer, the O vacancy has ended at or partly at the top face, so the values there include its own segregation.", "r²SCAN+rVV10": -1.056, "r²SCAN": -1.029, "PBEsol": -0.964, "LDA": -0.967, "one-shot HSE06": -0.981}, {"member": "1 Sr for Hf and 1 O vacancy", "note": "Its record lists doubts. With the dopants in the second layer, the O vacancy has ended at or partly at the top face, so the values there include its own segregation.", "r²SCAN+rVV10": -1.786, "r²SCAN": -1.792, "PBEsol": -1.675, "LDA": -1.616, "one-shot HSE06": -1.803}, {"member": "1 Zn for Hf and 1 O vacancy", "r²SCAN+rVV10": -1.367, "r²SCAN": -1.358, "PBEsol": -1.344, "LDA": -1.421, "one-shot HSE06": -1.396}, {"member": "1 La for Hf and 1 F for O", "r²SCAN+rVV10": -2.47, "r²SCAN": -2.471, "PBEsol": -2.295, "LDA": -2.31, "one-shot HSE06": -2.545}, {"member": "1 La for Hf and 1 interstitial H", "r²SCAN+rVV10": -2.659, "r²SCAN": -2.655, "PBEsol": -2.429, "LDA": -2.486, "one-shot HSE06": -2.707}, {"member": "1 Y for Hf and 1 interstitial H", "r²SCAN+rVV10": -1.748, "r²SCAN": -1.746, "PBEsol": -1.573, "LDA": -1.55, "one-shot HSE06": -1.794}, {"member": "2 Dy for Hf and 1 O vacancy", "note": "Its record lists doubts. With the dopants in the second layer, the O vacancy has ended at or partly at the top face, so the values there include its own segregation.", "r²SCAN+rVV10": -0.54, "r²SCAN": -0.562, "PBEsol": -0.498, "LDA": -0.423, "one-shot HSE06": -0.546}, {"member": "2 Ga for Hf and 1 O vacancy", "note": "Its record lists doubts. With the dopants in the second layer, the O vacancy has ended at or partly at the top face, so the values there include its own segregation.", "r²SCAN+rVV10": -0.509, "r²SCAN": -0.53, "PBEsol": -0.496, "LDA": -0.437, "one-shot HSE06": -0.54}, {"member": "2 Gd for Hf and 1 O vacancy", "note": "Its record lists doubts. With the dopants in the second layer, the O vacancy has ended at or partly at the top face, so the values there include its own segregation.", "r²SCAN+rVV10": -0.613, "r²SCAN": -0.637, "PBEsol": -0.57, "LDA": -0.495, "one-shot HSE06": -0.622}, {"member": "2 In for Hf and 1 O vacancy", "note": "Its record lists doubts. With the dopants in the second layer, the O vacancy has ended at or partly at the top face, so the values there include its own segregation.", "r²SCAN+rVV10": -0.62, "r²SCAN": -0.618, "PBEsol": -0.626, "LDA": -0.616, "one-shot HSE06": -0.596}, {"member": "2 La for Hf and 1 O vacancy", "note": "Its record lists doubts. With the dopants in the second layer, the O vacancy has ended at or partly at the top face, so the values there include its own segregation.", "r²SCAN+rVV10": -1.145, "r²SCAN": -1.182, "PBEsol": -1.062, "LDA": -0.997, "one-shot HSE06": -1.173}, {"member": "2 Lu for Hf and 1 O vacancy", "note": "Its record lists doubts. With the dopants in the second layer, the O vacancy has ended at or partly at the top face, so the values there include its own segregation.", "r²SCAN+rVV10": -0.336, "r²SCAN": -0.334, "PBEsol": -0.293, "LDA": -0.248, "one-shot HSE06": -0.325}, {"member": "2 Nd for Hf and 1 O vacancy", "note": "Its record lists doubts. With the dopants in the second layer, the O vacancy has ended at or partly at the top face, so the values there include its own segregation.", "r²SCAN+rVV10": -0.871, "r²SCAN": -0.899, "PBEsol": -0.81, "LDA": -0.736, "one-shot HSE06": -0.864}, {"member": "2 Sc for Hf and 1 O vacancy", "note": "Its record lists doubts. With the dopants in the second layer, the O vacancy has ended at or partly at the top face, so the values there include its own segregation.", "r²SCAN+rVV10": -0.392, "r²SCAN": -0.381, "PBEsol": -0.347, "LDA": -0.323, "one-shot HSE06": -0.332}, {"member": "2 Sm for Hf and 1 O vacancy", "note": "Its record lists doubts. With the dopants in the second layer, the O vacancy has ended at or partly at the top face, so the values there include its own segregation.", "r²SCAN+rVV10": -0.735, "r²SCAN": -0.761, "PBEsol": -0.683, "LDA": -0.606, "one-shot HSE06": -0.734}, {"member": "2 Y for Hf and 1 O vacancy", "note": "Its record lists doubts. With the dopants in the second layer, the O vacancy has ended at or partly at the top face, so the values there include its own segregation.", "r²SCAN+rVV10": -0.59, "r²SCAN": -0.581, "PBEsol": -0.525, "LDA": -0.486, "one-shot HSE06": -0.549}, {"member": "1 Ce for Hf", "r²SCAN+rVV10": -1.051, "r²SCAN": -1.059, "PBEsol": -0.957, "LDA": -0.971, "one-shot HSE06": -1.027}, {"member": "1 Ge for Hf", "r²SCAN+rVV10": -0.682, "r²SCAN": -0.571, "PBEsol": -0.514, "LDA": -0.501, "one-shot HSE06": -0.451}, {"member": "1 Si for Hf", "r²SCAN+rVV10": -1.119, "r²SCAN": -1.093, "PBEsol": -1.063, "LDA": -1.083, "one-shot HSE06": -1.185}, {"member": "1 Ti for Hf", "r²SCAN+rVV10": -0.291, "r²SCAN": -0.283, "PBEsol": -0.267, "LDA": -0.261, "one-shot HSE06": -0.305}, {"member": "1 Ta for Hf and 1 N for O", "r²SCAN+rVV10": -0.245, "r²SCAN": -0.257, "PBEsol": -0.235, "LDA": -0.225, "one-shot HSE06": -0.248}], "agreement": {"margin": 0.03, "all methods": {"on_each_member's_sign": {"agree": 25, "disagree": 1}, "on_each_pair's_order": {"agree": 295, "disagree": 9, "too_close_to_tell": 21}}, "r²SCAN against r²SCAN+rVV10": {"on_each_member's_sign": {"agree": 25, "disagree": 0, "too_close_to_tell": 1}, "on_each_pair's_order": {"agree": 310, "disagree": 2, "too_close_to_tell": 13}, "mean_difference": -0.00204, "mean_absolute_difference_as_percent_of_the_mean_size": 2.1, "mean_absolute_difference_in_changes_between_members_as_percent_of_their_mean_size": 4.1}, "PBEsol against r²SCAN+rVV10": {"on_each_member's_sign": {"agree": 25, "disagree": 0, "too_close_to_tell": 1}, "on_each_pair's_order": {"agree": 306, "disagree": 4, "too_close_to_tell": 15}, "mean_difference": 0.0756, "mean_absolute_difference_as_percent_of_the_mean_size": 7.5, "mean_absolute_difference_in_changes_between_members_as_percent_of_their_mean_size": 9.1}, "LDA against r²SCAN+rVV10": {"on_each_member's_sign": {"agree": 25, "disagree": 0, "too_close_to_tell": 1}, "on_each_pair's_order": {"agree": 305, "disagree": 2, "too_close_to_tell": 18}, "mean_difference": 0.103, "mean_absolute_difference_as_percent_of_the_mean_size": 10.4, "mean_absolute_difference_in_changes_between_members_as_percent_of_their_mean_size": 9.3}, "one-shot HSE06 against r²SCAN+rVV10": {"on_each_member's_sign": {"agree": 25, "disagree": 0, "too_close_to_tell": 1}, "on_each_pair's_order": {"agree": 302, "disagree": 6, "too_close_to_tell": 17}, "mean_difference": -0.00235, "mean_absolute_difference_as_percent_of_the_mean_size": 4.0, "mean_absolute_difference_in_changes_between_members_as_percent_of_their_mean_size": 8.2}}}, {"quantity": "the change in the top's vacuum level over the bottom's, with the dopants in the top layer, in eV", "methods_and_checks": ["Single points, in VASP unless another code is named, on r²SCAN+rVV10 structures that the learned potential PET-MAD searched, at 0 K with static nuclei. One-shot HSE06 is HSE06's energy and levels on r²SCAN+rVV10's orbitals, without self-consistency. Each member is in the lowest form that was found to keep its phase and its dopants' depth, and their sites in those needn't be alike. It hasn't been checked against measurements. A search with twice the effort, from another seed, found a lower form, by over 0.05 eV a cell, in 3 of 35 of the dopants' depths that keep their phase. The largest gain was 1.05 eV a cell, or 70% of their mean solution energy. A doped film often has several nearly tied forms, and which is lowest can change the vacuum's step by 1 eV, or as much as its whole size."], "members": [{"member": "1 N for O and 1 F for O", "r²SCAN+rVV10": -0.37, "r²SCAN": -0.37, "PBEsol": -0.34, "LDA": -0.33}, {"member": "2 N for O and 1 O vacancy", "note": "Its record lists doubts. With the dopants in the second layer, the O vacancy has ended at or partly at the top face, so the values there include its own segregation.", "r²SCAN+rVV10": -0.91, "r²SCAN": -0.92, "PBEsol": -0.84, "LDA": -0.84}, {"member": "1 Ba for Hf and 1 O vacancy", "r²SCAN+rVV10": -1.83, "r²SCAN": -1.83, "PBEsol": -1.77, "LDA": -1.79}, {"member": "1 Be for Hf and 1 O vacancy", "note": "Its record lists doubts. With the dopants in the second layer, the O vacancy has ended at or partly at the top face, so the values there include its own segregation.", "r²SCAN+rVV10": 0.27, "r²SCAN": 0.27, "PBEsol": 0.24, "LDA": 0.24}, {"member": "1 Ca for Hf and 1 O vacancy", "note": "Its record lists doubts. With the dopants in the second layer, the O vacancy has ended at or partly at the top face, so the values there include its own segregation.", "r²SCAN+rVV10": -0.84, "r²SCAN": -0.84, "PBEsol": -0.81, "LDA": -0.82}, {"member": "1 Mg for Hf and 1 O vacancy", "note": "Its record lists doubts. With the dopants in the second layer, the O vacancy has ended at or partly at the top face, so the values there include its own segregation.", "r²SCAN+rVV10": -0.25, "r²SCAN": -0.25, "PBEsol": -0.25, "LDA": -0.26}, {"member": "1 Sr for Hf and 1 O vacancy", "note": "Its record lists doubts. With the dopants in the second layer, the O vacancy has ended at or partly at the top face, so the values there include its own segregation.", "r²SCAN+rVV10": -1.29, "r²SCAN": -1.29, "PBEsol": -1.25, "LDA": -1.26}, {"member": "1 Zn for Hf and 1 O vacancy", "r²SCAN+rVV10": 0.11, "r²SCAN": 0.11, "PBEsol": 0.1, "LDA": 0.09}, {"member": "1 La for Hf and 1 F for O", "r²SCAN+rVV10": -0.91, "r²SCAN": -0.91, "PBEsol": -0.87, "LDA": -0.86}, {"member": "1 La for Hf and 1 interstitial H", "r²SCAN+rVV10": -1.28, "r²SCAN": -1.28, "PBEsol": -1.25, "LDA": -1.27}, {"member": "1 Y for Hf and 1 interstitial H", "r²SCAN+rVV10": -0.93, "r²SCAN": -0.93, "PBEsol": -0.9, "LDA": -0.92}, {"member": "2 Dy for Hf and 1 O vacancy", "note": "Its record lists doubts. With the dopants in the second layer, the O vacancy has ended at or partly at the top face, so the values there include its own segregation.", "r²SCAN+rVV10": -1.08, "r²SCAN": -1.08, "PBEsol": -1.04, "LDA": -1.04}, {"member": "2 Ga for Hf and 1 O vacancy", "note": "Its record lists doubts. With the dopants in the second layer, the O vacancy has ended at or partly at the top face, so the values there include its own segregation.", "r²SCAN+rVV10": 0.17, "r²SCAN": 0.17, "PBEsol": 0.16, "LDA": 0.15}, {"member": "2 Gd for Hf and 1 O vacancy", "note": "Its record lists doubts. With the dopants in the second layer, the O vacancy has ended at or partly at the top face, so the values there include its own segregation.", "r²SCAN+rVV10": -1.16, "r²SCAN": -1.16, "PBEsol": -1.11, "LDA": -1.11}, {"member": "2 In for Hf and 1 O vacancy", "note": "Its record lists doubts. With the dopants in the second layer, the O vacancy has ended at or partly at the top face, so the values there include its own segregation.", "r²SCAN+rVV10": -0.57, "r²SCAN": -0.57, "PBEsol": -0.51, "LDA": -0.52}, {"member": "2 La for Hf and 1 O vacancy", "note": "Its record lists doubts. With the dopants in the second layer, the O vacancy has ended at or partly at the top face, so the values there include its own segregation.", "r²SCAN+rVV10": -1.59, "r²SCAN": -1.59, "PBEsol": -1.53, "LDA": -1.54}, {"member": "2 Lu for Hf and 1 O vacancy", "note": "Its record lists doubts. With the dopants in the second layer, the O vacancy has ended at or partly at the top face, so the values there include its own segregation.", "r²SCAN+rVV10": -0.87, "r²SCAN": -0.88, "PBEsol": -0.85, "LDA": -0.85}, {"member": "2 Nd for Hf and 1 O vacancy", "note": "Its record lists doubts. With the dopants in the second layer, the O vacancy has ended at or partly at the top face, so the values there include its own segregation.", "r²SCAN+rVV10": -1.36, "r²SCAN": -1.36, "PBEsol": -1.32, "LDA": -1.32}, {"member": "2 Sc for Hf and 1 O vacancy", "note": "Its record lists doubts. With the dopants in the second layer, the O vacancy has ended at or partly at the top face, so the values there include its own segregation.", "r²SCAN+rVV10": -0.82, "r²SCAN": -0.82, "PBEsol": -0.78, "LDA": -0.78}, {"member": "2 Sm for Hf and 1 O vacancy", "note": "Its record lists doubts. With the dopants in the second layer, the O vacancy has ended at or partly at the top face, so the values there include its own segregation.", "r²SCAN+rVV10": -1.25, "r²SCAN": -1.25, "PBEsol": -1.21, "LDA": -1.21}, {"member": "2 Y for Hf and 1 O vacancy", "note": "Its record lists doubts. With the dopants in the second layer, the O vacancy has ended at or partly at the top face, so the values there include its own segregation.", "r²SCAN+rVV10": -1.11, "r²SCAN": -1.11, "PBEsol": -1.07, "LDA": -1.07}, {"member": "1 Ce for Hf", "r²SCAN+rVV10": -0.43, "r²SCAN": -0.43, "PBEsol": -0.41, "LDA": -0.42}, {"member": "1 Ge for Hf", "r²SCAN+rVV10": -0.2, "r²SCAN": -0.2, "PBEsol": -0.17, "LDA": -0.18}, {"member": "1 Si for Hf", "r²SCAN+rVV10": 0.72, "r²SCAN": 0.73, "PBEsol": 0.68, "LDA": 0.67}, {"member": "1 Ti for Hf", "r²SCAN+rVV10": 0.18, "r²SCAN": 0.18, "PBEsol": 0.17, "LDA": 0.17}, {"member": "1 Ta for Hf and 1 N for O", "r²SCAN+rVV10": -0.26, "r²SCAN": -0.26, "PBEsol": -0.23, "LDA": -0.23}], "agreement": {"margin": 0.05, "all methods": {"on_each_member's_sign": {"agree": 26, "disagree": 0}, "on_each_pair's_order": {"agree": 304, "disagree": 0, "too_close_to_tell": 21}}, "r²SCAN against r²SCAN+rVV10": {"on_each_member's_sign": {"agree": 26, "disagree": 0}, "on_each_pair's_order": {"agree": 308, "disagree": 0, "too_close_to_tell": 17}, "mean_difference": -0.000385, "mean_absolute_difference_as_percent_of_the_mean_size": 0.1, "mean_absolute_difference_in_changes_between_members_as_percent_of_their_mean_size": 0.3}, "PBEsol against r²SCAN+rVV10": {"on_each_member's_sign": {"agree": 26, "disagree": 0}, "on_each_pair's_order": {"agree": 307, "disagree": 0, "too_close_to_tell": 18}, "mean_difference": 0.0269, "mean_absolute_difference_as_percent_of_the_mean_size": 4.3, "mean_absolute_difference_in_changes_between_members_as_percent_of_their_mean_size": 4.2}, "LDA against r²SCAN+rVV10": {"on_each_member's_sign": {"agree": 26, "disagree": 0}, "on_each_pair's_order": {"agree": 305, "disagree": 0, "too_close_to_tell": 20}, "mean_difference": 0.0215, "mean_absolute_difference_as_percent_of_the_mean_size": 4.0, "mean_absolute_difference_in_changes_between_members_as_percent_of_their_mean_size": 4.5}}}, {"quantity": "the solution energy in the middle, against the dopants' and the host's own compounds, in eV for each atom of the first-named dopant", "methods_and_checks": ["Single points, in VASP unless another code is named, on r²SCAN+rVV10 structures that the learned potential PET-MAD searched, at 0 K with static nuclei. One-shot HSE06 is HSE06's energy and levels on r²SCAN+rVV10's orbitals, without self-consistency. Each member is in the lowest form that was found to keep its phase and its dopants' depth, and their sites in those needn't be alike. r²SCAN+rVV10's segregation energies, against 4 estimated from annealed surfaces (Y in ZrO2 and Al2O3, Ca in MgO and Mg in Al2O3): 143% off on average (our mark is 50%), and 3 are too large in size; 4 of 4 have the right sign. This missed our marks. Their trends across dopants, and the solution energies, are unchecked. A search with twice the effort, from another seed, found a lower form, by over 0.05 eV a cell, in 3 of 35 of the dopants' depths that keep their phase. The largest gain was 1.05 eV a cell, or 70% of their mean solution energy."], "members": [{"member": "1 Ba for Hf and 1 O vacancy", "r²SCAN+rVV10": 1.937, "r²SCAN": 1.964, "PBEsol": 1.746, "LDA": 1.693, "one-shot HSE06": 1.979}, {"member": "1 Be for Hf and 1 O vacancy", "note": "Its record lists doubts. With the dopants in the second layer, the O vacancy has ended at or partly at the top face, so the values there include its own segregation.", "r²SCAN+rVV10": 3.27, "r²SCAN": 3.068, "PBEsol": 2.975, "LDA": 3.215, "one-shot HSE06": 2.974}, {"member": "1 Ca for Hf and 1 O vacancy", "note": "Its record lists doubts. With the dopants in the second layer, the O vacancy has ended at or partly at the top face, so the values there include its own segregation.", "r²SCAN+rVV10": 1.583, "r²SCAN": 1.477, "PBEsol": 1.414, "LDA": 1.529, "one-shot HSE06": 1.389}, {"member": "1 Mg for Hf and 1 O vacancy", "note": "Its record lists doubts. With the dopants in the second layer, the O vacancy has ended at or partly at the top face, so the values there include its own segregation.", "r²SCAN+rVV10": 2.109, "r²SCAN": 1.974, "PBEsol": 1.891, "LDA": 2.097, "one-shot HSE06": 1.883}, {"member": "1 Sr for Hf and 1 O vacancy", "note": "Its record lists doubts. With the dopants in the second layer, the O vacancy has ended at or partly at the top face, so the values there include its own segregation.", "r²SCAN+rVV10": 1.673, "r²SCAN": 1.611, "PBEsol": 1.527, "LDA": 1.577, "one-shot HSE06": 1.555}, {"member": "1 Zn for Hf and 1 O vacancy", "r²SCAN+rVV10": 2.278, "r²SCAN": 2.143, "PBEsol": 2.101, "LDA": 2.328, "one-shot HSE06": 2.048}, {"member": "2 Dy for Hf and 1 O vacancy", "note": "Its record lists doubts. With the dopants in the second layer, the O vacancy has ended at or partly at the top face, so the values there include its own segregation.", "r²SCAN+rVV10": 0.728, "r²SCAN": 0.709, "PBEsol": 0.656, "LDA": 0.659, "one-shot HSE06": 0.667}, {"member": "2 Ga for Hf and 1 O vacancy", "note": "Its record lists doubts. With the dopants in the second layer, the O vacancy has ended at or partly at the top face, so the values there include its own segregation.", "r²SCAN+rVV10": 1.32, "r²SCAN": 1.265, "PBEsol": 1.217, "LDA": 1.309, "one-shot HSE06": 1.251}, {"member": "2 Gd for Hf and 1 O vacancy", "note": "Its record lists doubts. With the dopants in the second layer, the O vacancy has ended at or partly at the top face, so the values there include its own segregation.", "r²SCAN+rVV10": 0.733, "r²SCAN": 0.753, "PBEsol": 0.687, "LDA": 0.639, "one-shot HSE06": 0.725}, {"member": "2 In for Hf and 1 O vacancy", "note": "Its record lists doubts. With the dopants in the second layer, the O vacancy has ended at or partly at the top face, so the values there include its own segregation.", "r²SCAN+rVV10": 1.047, "r²SCAN": 1.004, "PBEsol": 0.993, "LDA": 1.043, "one-shot HSE06": 0.981}, {"member": "2 La for Hf and 1 O vacancy", "note": "Its record lists doubts. With the dopants in the second layer, the O vacancy has ended at or partly at the top face, so the values there include its own segregation.", "r²SCAN+rVV10": 0.991, "r²SCAN": 1.017, "PBEsol": 0.893, "LDA": 0.825, "one-shot HSE06": 0.987}, {"member": "2 Lu for Hf and 1 O vacancy", "note": "Its record lists doubts. With the dopants in the second layer, the O vacancy has ended at or partly at the top face, so the values there include its own segregation.", "r²SCAN+rVV10": 0.752, "r²SCAN": 0.709, "PBEsol": 0.664, "LDA": 0.706, "one-shot HSE06": 0.658}, {"member": "2 Nd for Hf and 1 O vacancy", "note": "Its record lists doubts. With the dopants in the second layer, the O vacancy has ended at or partly at the top face, so the values there include its own segregation.", "r²SCAN+rVV10": 0.865, "r²SCAN": 0.858, "PBEsol": 0.781, "LDA": 0.739, "one-shot HSE06": 0.763}, {"member": "2 Sc for Hf and 1 O vacancy", "note": "Its record lists doubts. With the dopants in the second layer, the O vacancy has ended at or partly at the top face, so the values there include its own segregation.", "r²SCAN+rVV10": 0.794, "r²SCAN": 0.731, "PBEsol": 0.704, "LDA": 0.79, "one-shot HSE06": 0.71}, {"member": "2 Sm for Hf and 1 O vacancy", "note": "Its record lists doubts. With the dopants in the second layer, the O vacancy has ended at or partly at the top face, so the values there include its own segregation.", "r²SCAN+rVV10": 0.788, "r²SCAN": 0.821, "PBEsol": 0.739, "LDA": 0.666, "one-shot HSE06": 0.78}, {"member": "2 Y for Hf and 1 O vacancy", "note": "Its record lists doubts. With the dopants in the second layer, the O vacancy has ended at or partly at the top face, so the values there include its own segregation.", "r²SCAN+rVV10": 0.749, "r²SCAN": 0.757, "PBEsol": 0.698, "LDA": 0.667, "one-shot HSE06": 0.728}, {"member": "1 Ce for Hf", "r²SCAN+rVV10": 0.909, "r²SCAN": 0.921, "PBEsol": 0.833, "LDA": 0.8, "one-shot HSE06": 0.798}, {"member": "1 Ge for Hf", "r²SCAN+rVV10": 1.172, "r²SCAN": 1.136, "PBEsol": 1.026, "LDA": 1.083, "one-shot HSE06": 1.132}, {"member": "1 Si for Hf", "r²SCAN+rVV10": 2.104, "r²SCAN": 2.152, "PBEsol": 1.999, "LDA": 1.948, "one-shot HSE06": 2.218}, {"member": "1 Ti for Hf", "r²SCAN+rVV10": 0.341, "r²SCAN": 0.339, "PBEsol": 0.301, "LDA": 0.347, "one-shot HSE06": 0.405}, {"member": "1 Ta for Hf and 1 N for O", "r²SCAN+rVV10": 0.498, "r²SCAN": 0.469, "PBEsol": 0.484, "LDA": 0.53, "one-shot HSE06": 0.498}], "agreement": {"margin": 0.03, "all methods": {"on_each_member's_sign": {"agree": 21, "disagree": 0}, "on_each_pair's_order": {"agree": 186, "disagree": 8, "too_close_to_tell": 16}}, "r²SCAN against r²SCAN+rVV10": {"on_each_member's_sign": {"agree": 21, "disagree": 0}, "on_each_pair's_order": {"agree": 195, "disagree": 0, "too_close_to_tell": 15}, "mean_difference": -0.0363, "mean_absolute_difference_as_percent_of_the_mean_size": 4.2, "mean_absolute_difference_in_changes_between_members_as_percent_of_their_mean_size": 9.1}, "PBEsol against r²SCAN+rVV10": {"on_each_member's_sign": {"agree": 21, "disagree": 0}, "on_each_pair's_order": {"agree": 200, "disagree": 0, "too_close_to_tell": 10}, "mean_difference": -0.11, "mean_absolute_difference_as_percent_of_the_mean_size": 8.7, "mean_absolute_difference_in_changes_between_members_as_percent_of_their_mean_size": 9.7}, "LDA against r²SCAN+rVV10": {"on_each_member's_sign": {"agree": 21, "disagree": 0}, "on_each_pair's_order": {"agree": 195, "disagree": 2, "too_close_to_tell": 13}, "mean_difference": -0.0691, "mean_absolute_difference_as_percent_of_the_mean_size": 6.1, "mean_absolute_difference_in_changes_between_members_as_percent_of_their_mean_size": 10.4}, "one-shot HSE06 against r²SCAN+rVV10": {"on_each_member's_sign": {"agree": 21, "disagree": 0}, "on_each_pair's_order": {"agree": 195, "disagree": 2, "too_close_to_tell": 13}, "mean_difference": -0.072, "mean_absolute_difference_as_percent_of_the_mean_size": 7.3, "mean_absolute_difference_in_changes_between_members_as_percent_of_their_mean_size": 14.6}}}, {"quantity": "the solution energy in the top layer, against the dopants' and the host's own compounds, in eV for each atom of the first-named dopant", "methods_and_checks": ["Single points, in VASP unless another code is named, on r²SCAN+rVV10 structures that the learned potential PET-MAD searched, at 0 K with static nuclei. One-shot HSE06 is HSE06's energy and levels on r²SCAN+rVV10's orbitals, without self-consistency. Each member is in the lowest form that was found to keep its phase and its dopants' depth, and their sites in those needn't be alike. r²SCAN+rVV10's segregation energies, against 4 estimated from annealed surfaces (Y in ZrO2 and Al2O3, Ca in MgO and Mg in Al2O3): 143% off on average (our mark is 50%), and 3 are too large in size; 4 of 4 have the right sign. This missed our marks. Their trends across dopants, and the solution energies, are unchecked. A search with twice the effort, from another seed, found a lower form, by over 0.05 eV a cell, in 3 of 35 of the dopants' depths that keep their phase. The largest gain was 1.05 eV a cell, or 70% of their mean solution energy."], "members": [{"member": "1 Ba for Hf and 1 O vacancy", "r²SCAN+rVV10": -1.121, "r²SCAN": -1.099, "PBEsol": -1.118, "LDA": -1.224, "one-shot HSE06": -1.141}, {"member": "1 Be for Hf and 1 O vacancy", "note": "Its record lists doubts. With the dopants in the second layer, the O vacancy has ended at or partly at the top face, so the values there include its own segregation.", "r²SCAN+rVV10": 1.077, "r²SCAN": 1.038, "PBEsol": 1.059, "LDA": 1.148, "one-shot HSE06": 1.0}, {"member": "1 Ca for Hf and 1 O vacancy", "note": "Its record lists doubts. With the dopants in the second layer, the O vacancy has ended at or partly at the top face, so the values there include its own segregation.", "r²SCAN+rVV10": -0.612, "r²SCAN": -0.612, "PBEsol": -0.607, "LDA": -0.615, "one-shot HSE06": -0.667}, {"member": "1 Mg for Hf and 1 O vacancy", "note": "Its record lists doubts. With the dopants in the second layer, the O vacancy has ended at or partly at the top face, so the values there include its own segregation.", "r²SCAN+rVV10": 0.323, "r²SCAN": 0.309, "PBEsol": 0.266, "LDA": 0.316, "one-shot HSE06": 0.261}, {"member": "1 Sr for Hf and 1 O vacancy", "note": "Its record lists doubts. With the dopants in the second layer, the O vacancy has ended at or partly at the top face, so the values there include its own segregation.", "r²SCAN+rVV10": -0.908, "r²SCAN": -0.892, "PBEsol": -0.899, "LDA": -0.965, "one-shot HSE06": -0.935}, {"member": "1 Zn for Hf and 1 O vacancy", "r²SCAN+rVV10": 0.357, "r²SCAN": 0.361, "PBEsol": 0.365, "LDA": 0.399, "one-shot HSE06": 0.308}, {"member": "2 Dy for Hf and 1 O vacancy", "note": "Its record lists doubts. With the dopants in the second layer, the O vacancy has ended at or partly at the top face, so the values there include its own segregation.", "r²SCAN+rVV10": -0.363, "r²SCAN": -0.325, "PBEsol": -0.328, "LDA": -0.392, "one-shot HSE06": -0.335}, {"member": "2 Ga for Hf and 1 O vacancy", "note": "Its record lists doubts. With the dopants in the second layer, the O vacancy has ended at or partly at the top face, so the values there include its own segregation.", "r²SCAN+rVV10": 0.489, "r²SCAN": 0.481, "PBEsol": 0.46, "LDA": 0.505, "one-shot HSE06": 0.474}, {"member": "2 Gd for Hf and 1 O vacancy", "note": "Its record lists doubts. With the dopants in the second layer, the O vacancy has ended at or partly at the top face, so the values there include its own segregation.", "r²SCAN+rVV10": -0.427, "r²SCAN": -0.384, "PBEsol": -0.392, "LDA": -0.472, "one-shot HSE06": -0.397}, {"member": "2 In for Hf and 1 O vacancy", "note": "Its record lists doubts. With the dopants in the second layer, the O vacancy has ended at or partly at the top face, so the values there include its own segregation.", "r²SCAN+rVV10": 0.091, "r²SCAN": 0.115, "PBEsol": 0.103, "LDA": 0.072, "one-shot HSE06": 0.125}, {"member": "2 La for Hf and 1 O vacancy", "note": "Its record lists doubts. With the dopants in the second layer, the O vacancy has ended at or partly at the top face, so the values there include its own segregation.", "r²SCAN+rVV10": -0.511, "r²SCAN": -0.487, "PBEsol": -0.534, "LDA": -0.637, "one-shot HSE06": -0.55}, {"member": "2 Lu for Hf and 1 O vacancy", "note": "Its record lists doubts. With the dopants in the second layer, the O vacancy has ended at or partly at the top face, so the values there include its own segregation.", "r²SCAN+rVV10": -0.148, "r²SCAN": -0.121, "PBEsol": -0.127, "LDA": -0.157, "one-shot HSE06": -0.144}, {"member": "2 Nd for Hf and 1 O vacancy", "note": "Its record lists doubts. With the dopants in the second layer, the O vacancy has ended at or partly at the top face, so the values there include its own segregation.", "r²SCAN+rVV10": -0.469, "r²SCAN": -0.453, "PBEsol": -0.476, "LDA": -0.551, "one-shot HSE06": -0.537}, {"member": "2 Sc for Hf and 1 O vacancy", "note": "Its record lists doubts. With the dopants in the second layer, the O vacancy has ended at or partly at the top face, so the values there include its own segregation.", "r²SCAN+rVV10": 0.033, "r²SCAN": 0.058, "PBEsol": 0.066, "LDA": 0.064, "one-shot HSE06": 0.094}, {"member": "2 Sm for Hf and 1 O vacancy", "note": "Its record lists doubts. With the dopants in the second layer, the O vacancy has ended at or partly at the top face, so the values there include its own segregation.", "r²SCAN+rVV10": -0.476, "r²SCAN": -0.425, "PBEsol": -0.443, "LDA": -0.541, "one-shot HSE06": -0.446}, {"member": "2 Y for Hf and 1 O vacancy", "note": "Its record lists doubts. With the dopants in the second layer, the O vacancy has ended at or partly at the top face, so the values there include its own segregation.", "r²SCAN+rVV10": -0.374, "r²SCAN": -0.328, "PBEsol": -0.333, "LDA": -0.405, "one-shot HSE06": -0.333}, {"member": "1 Ce for Hf", "r²SCAN+rVV10": -0.171, "r²SCAN": -0.176, "PBEsol": -0.167, "LDA": -0.209, "one-shot HSE06": -0.271}, {"member": "1 Ge for Hf", "r²SCAN+rVV10": 0.448, "r²SCAN": 0.532, "PBEsol": 0.48, "LDA": 0.539, "one-shot HSE06": 0.651}, {"member": "1 Si for Hf", "r²SCAN+rVV10": 0.95, "r²SCAN": 1.04, "PBEsol": 0.922, "LDA": 0.843, "one-shot HSE06": 1.04}, {"member": "1 Ti for Hf", "r²SCAN+rVV10": 0.072, "r²SCAN": 0.076, "PBEsol": 0.056, "LDA": 0.112, "one-shot HSE06": 0.114}, {"member": "1 Ta for Hf and 1 N for O", "r²SCAN+rVV10": 0.065, "r²SCAN": 0.028, "PBEsol": 0.065, "LDA": 0.098, "one-shot HSE06": 0.052}], "agreement": {"margin": 0.03, "all methods": {"on_each_member's_sign": {"agree": 20, "disagree": 0, "too_close_to_tell": 1}, "on_each_pair's_order": {"agree": 197, "disagree": 4, "too_close_to_tell": 9}}, "r²SCAN against r²SCAN+rVV10": {"on_each_member's_sign": {"agree": 20, "disagree": 0, "too_close_to_tell": 1}, "on_each_pair's_order": {"agree": 200, "disagree": 1, "too_close_to_tell": 9}, "mean_difference": 0.0196, "mean_absolute_difference_as_percent_of_the_mean_size": 6.5, "mean_absolute_difference_in_changes_between_members_as_percent_of_their_mean_size": 5.8}, "PBEsol against r²SCAN+rVV10": {"on_each_member's_sign": {"agree": 21, "disagree": 0}, "on_each_pair's_order": {"agree": 201, "disagree": 0, "too_close_to_tell": 9}, "mean_difference": 0.00443, "mean_absolute_difference_as_percent_of_the_mean_size": 4.7, "mean_absolute_difference_in_changes_between_members_as_percent_of_their_mean_size": 4.7}, "LDA against r²SCAN+rVV10": {"on_each_member's_sign": {"agree": 21, "disagree": 0}, "on_each_pair's_order": {"agree": 201, "disagree": 1, "too_close_to_tell": 8}, "mean_difference": -0.0189, "mean_absolute_difference_as_percent_of_the_mean_size": 11.0, "mean_absolute_difference_in_changes_between_members_as_percent_of_their_mean_size": 10.7}, "one-shot HSE06 against r²SCAN+rVV10": {"on_each_member's_sign": {"agree": 21, "disagree": 0}, "on_each_pair's_order": {"agree": 199, "disagree": 3, "too_close_to_tell": 8}, "mean_difference": 0.00181, "mean_absolute_difference_as_percent_of_the_mean_size": 11.5, "mean_absolute_difference_in_changes_between_members_as_percent_of_their_mean_size": 11.6}}}, {"quantity": "the solution energy in the middle, against the dopants' and the host's own compounds and free H2O at 0 K, in eV for each atom of the first-named dopant", "methods_and_checks": ["Single points, in VASP unless another code is named, on r²SCAN+rVV10 structures that the learned potential PET-MAD searched, at 0 K with static nuclei. One-shot HSE06 is HSE06's energy and levels on r²SCAN+rVV10's orbitals, without self-consistency. Each member is in the lowest form that was found to keep its phase and its dopants' depth, and their sites in those needn't be alike. r²SCAN+rVV10's segregation energies, against 4 estimated from annealed surfaces (Y in ZrO2 and Al2O3, Ca in MgO and Mg in Al2O3): 143% off on average (our mark is 50%), and 3 are too large in size; 4 of 4 have the right sign. This missed our marks. Their trends across dopants, and the solution energies, are unchecked. A search with twice the effort, from another seed, found a lower form, by over 0.05 eV a cell, in 3 of 35 of the dopants' depths that keep their phase. The largest gain was 1.05 eV a cell, or 70% of their mean solution energy."], "members": [{"member": "1 La for Hf and 1 interstitial H", "r²SCAN+rVV10": 0.782, "r²SCAN": 0.891, "PBEsol": 0.731, "LDA": 0.475, "one-shot HSE06": 0.986}, {"member": "1 Y for Hf and 1 interstitial H", "r²SCAN+rVV10": -0.003, "r²SCAN": 0.1, "PBEsol": 0.034, "LDA": -0.233, "one-shot HSE06": 0.221}], "agreement": {"margin": 0.03, "all methods": {"on_each_member's_sign": {"agree": 1, "disagree": 1}, "on_each_pair's_order": {"agree": 1, "disagree": 0}}, "r²SCAN against r²SCAN+rVV10": {"on_each_member's_sign": {"agree": 1, "disagree": 0, "too_close_to_tell": 1}, "on_each_pair's_order": {"agree": 1, "disagree": 0}, "mean_difference": 0.106, "mean_absolute_difference_as_percent_of_the_mean_size": 27.0, "mean_absolute_difference_in_changes_between_members_as_percent_of_their_mean_size": 0.8}, "PBEsol against r²SCAN+rVV10": {"on_each_member's_sign": {"agree": 1, "disagree": 0, "too_close_to_tell": 1}, "on_each_pair's_order": {"agree": 1, "disagree": 0}, "mean_difference": -0.007, "mean_absolute_difference_as_percent_of_the_mean_size": 11.2, "mean_absolute_difference_in_changes_between_members_as_percent_of_their_mean_size": 11.2}, "LDA against r²SCAN+rVV10": {"on_each_member's_sign": {"agree": 1, "disagree": 0, "too_close_to_tell": 1}, "on_each_pair's_order": {"agree": 1, "disagree": 0}, "mean_difference": -0.269, "mean_absolute_difference_as_percent_of_the_mean_size": 68.4, "mean_absolute_difference_in_changes_between_members_as_percent_of_their_mean_size": 9.8}, "one-shot HSE06 against r²SCAN+rVV10": {"on_each_member's_sign": {"agree": 1, "disagree": 0, "too_close_to_tell": 1}, "on_each_pair's_order": {"agree": 1, "disagree": 0}, "mean_difference": 0.214, "mean_absolute_difference_as_percent_of_the_mean_size": 54.5, "mean_absolute_difference_in_changes_between_members_as_percent_of_their_mean_size": 2.5}}}, {"quantity": "the solution energy in the top layer, against the dopants' and the host's own compounds and free H2O at 0 K, in eV for each atom of the first-named dopant", "methods_and_checks": ["Single points, in VASP unless another code is named, on r²SCAN+rVV10 structures that the learned potential PET-MAD searched, at 0 K with static nuclei. One-shot HSE06 is HSE06's energy and levels on r²SCAN+rVV10's orbitals, without self-consistency. Each member is in the lowest form that was found to keep its phase and its dopants' depth, and their sites in those needn't be alike. r²SCAN+rVV10's segregation energies, against 4 estimated from annealed surfaces (Y in ZrO2 and Al2O3, Ca in MgO and Mg in Al2O3): 143% off on average (our mark is 50%), and 3 are too large in size; 4 of 4 have the right sign. This missed our marks. Their trends across dopants, and the solution energies, are unchecked. A search with twice the effort, from another seed, found a lower form, by over 0.05 eV a cell, in 3 of 35 of the dopants' depths that keep their phase. The largest gain was 1.05 eV a cell, or 70% of their mean solution energy."], "members": [{"member": "1 La for Hf and 1 interstitial H", "r²SCAN+rVV10": -1.864, "r²SCAN": -1.768, "PBEsol": -1.714, "LDA": -2.014, "one-shot HSE06": -1.762}, {"member": "1 Y for Hf and 1 interstitial H", "r²SCAN+rVV10": -1.725, "r²SCAN": -1.609, "PBEsol": -1.518, "LDA": -1.78, "one-shot HSE06": -1.533}], "agreement": {"margin": 0.03, "all methods": {"on_each_member's_sign": {"agree": 2, "disagree": 0}, "on_each_pair's_order": {"agree": 1, "disagree": 0}}, "r²SCAN against r²SCAN+rVV10": {"on_each_member's_sign": {"agree": 2, "disagree": 0}, "on_each_pair's_order": {"agree": 1, "disagree": 0}, "mean_difference": 0.106, "mean_absolute_difference_as_percent_of_the_mean_size": 5.9, "mean_absolute_difference_in_changes_between_members_as_percent_of_their_mean_size": 14.4}, "PBEsol against r²SCAN+rVV10": {"on_each_member's_sign": {"agree": 2, "disagree": 0}, "on_each_pair's_order": {"agree": 1, "disagree": 0}, "mean_difference": 0.179, "mean_absolute_difference_as_percent_of_the_mean_size": 9.9, "mean_absolute_difference_in_changes_between_members_as_percent_of_their_mean_size": 41.0}, "LDA against r²SCAN+rVV10": {"on_each_member's_sign": {"agree": 2, "disagree": 0}, "on_each_pair's_order": {"agree": 1, "disagree": 0}, "mean_difference": -0.102, "mean_absolute_difference_as_percent_of_the_mean_size": 5.7, "mean_absolute_difference_in_changes_between_members_as_percent_of_their_mean_size": 68.3}, "one-shot HSE06 against r²SCAN+rVV10": {"on_each_member's_sign": {"agree": 2, "disagree": 0}, "on_each_pair's_order": {"agree": 1, "disagree": 0}, "mean_difference": 0.147, "mean_absolute_difference_as_percent_of_the_mean_size": 8.2, "mean_absolute_difference_in_changes_between_members_as_percent_of_their_mean_size": 64.7}}}]}